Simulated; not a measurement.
{"material": "amorphous SiO₂/largely crystalline HfO₂ with an oxide layer of 75% Gd and 25% B", "family": "dipole layers between amorphous silica and largely crystalline hafnia", "design": {"dopant": "B", "codopant": "Gd", "share": 75}, "added_cations_1e14_per_cm2": {"B": 1.81, "Gd": 5.44}, "method": "Learned potentials made this structure. NEP89 quenched the two films, and PET-MAD relaxed them, and then, with every mass set to 25 u, melted the middle of the stack at 5000 K, held it at 3200 K for 4.5 ps, cooled it to 1400 K in 9 ps and then to 100 K, and relaxed it. r²SCAN in VASP at 420 eV (PAW, Γ point, dipole correction) then relaxed it for up to 12 steps, towards 0.12 eV/Å. Atoms tagged 0 stayed where the potentials put them, and those tagged 2 moved as one body. A threshold shift is the vacuum step of a blank, which is the same stack with a layer of HfO₂, less this stack's. The learned potential is poor for open 4f shells, so it melted Y in place of Gd, and only the DFT relaxation tells the two apart. There Gd is trivalent, with its 4f electrons held in the core, so their levels are left out of the gap. Our DFT code has no PAW file of Eu, Gd or Yb with 4f in the core, so VASP calculated these cells. The undoped ones are our DFT code's.", "check_against_measurements": "This method missed its check: for six elements, differences between mean shifts were 0.32 V off, where 0.25 was allowed and predicting no change gives 0.44. That supports a large change's direction, and not its size. The other quantities are unchecked. No measured shift was compared for B. Measured with Gd alone, in other stacks: about −0.35 V from a cap of unknown dose, though +0.11 V without the gate's silicon overlayer (Caraveo-Frescas et al., Applied Physics Letters, 2012).", "limits": "There is no silicon channel, gate metal or fixed charge, and the layer was put at the interface by hand. The potentials have no explicit long-range electrostatics. PET-MAD's energies favour large dipoles more than r²SCAN's do, so it probably exaggerates differences between layers. The slab's free faces can set its gap. The melt's height is fixed by an assumed volume for each oxide, which the added thickness mostly repeats.", "note": "This is one small glass. Its step scatters from glass to glass by 0.6 to 1.2 V, depending on the layer, so only the mean of many is a prediction. A state's shares are of its weight inside VASP's PAW spheres, and another division would give other shares.", "zero_of_the_shifts": "The blank only adds HfO₂ to HfO₂, which should shift nothing, yet its vacuum step lies 0.26 ± 0.05 V from that of the stack with no layer, for an unknown cause. So the zero of these shifts is unsure by about that much, and those from the blank were mostly more negative than the measured ones.", "threshold_shift_of_all_cells_V": {"mean": -0.361, "standard_error": 0.087, "cells": 128, "mean_from_the_stack_with_no_layer": -0.096}, "r2SCAN": {"vacuum_step_hafnia_less_silica_eV": -0.194, "slab_gap_eV": 4.27, "highest_filled_state_shares": {"O": 0.94, "Si": 0.0, "Hf": 0.06, "Gd": 0.0, "B": 0.0}, "lowest_empty_state_shares": {"O": 0.27, "Si": 0.09, "Hf": 0.14, "Gd": 0.5, "B": 0.01}, "threshold_shift_V": -0.822, "largest_force_left_eV_per_angstrom": 0.119, "dopants": {"B": {"effective_coordination_number": 2.95, "oxygen_bond_angstrom": 1.372, "share_of_its_oxygens_on_Si": 0.33, "share_of_its_oxygens_on_Hf": 0.33}, "Gd": {"effective_coordination_number": 5.39, "oxygen_bond_angstrom": 2.301, "share_of_its_oxygens_on_Si": 0.36, "share_of_its_oxygens_on_Hf": 0.56}}, "Si_O_Si_bridges": 43, "oxygens_on_one_Si": 10, "O_O_bonds": 0}, "structure_from_the_learned_potentials": {"cell_angstrom": [10.5, 10.5, 29.0], "elements": "O Si O O O Si Si Si Si O O Si O O O O Si O O O O O O Si O Si O O O O O Si O O O O Si O O Si O O Si O Si Si O O O Si Si Si Si O Si Si O Si O O O Si Si O O O O O O O O O O Hf O O O Hf Hf Hf O O O Hf O O O O Hf Hf Hf Hf O Hf Hf O O O O O Hf Hf O O O Hf Hf Hf O O O O O O O Hf O O O O O O O Hf O O Hf Hf Hf O O Hf O O O O Hf O O O O O O Hf O O O O O Gd Gd O O O O Gd O B Gd Gd Gd O O B", "tags": "10011101111111000001100011010111011110101011100001010001110100000111000122221112212121111111212211222121222122221112111221121212211122112211221211111111111111111111", "positions_angstrom": [[4.698, 8.992, 12.26], [4.524, 10.298, 5.755], [1.972, 4.996, 6.301], [3.268, 0.119, 9.613], [1.5, 4.906, 10.33], [4.166, 1.981, 13.428], [3.104, 3.962, 6.871], [0.169, 5.243, 11.144], [5.853, 9.13, 11.188], [0.958, 8.744, 10.036], [0.857, 3.731, 14.119], [0.849, 9.478, 11.491], [3.928, 1.339, 11.94], [7.438, 3.01, 10.41], [4.598, 0.019, 7.393], [3.506, 0.895, 5.092], [0.924, 6.164, 6.766], [7.426, 4.479, 6.148], [9.435, 8.549, 8.465], [1.424, 2.404, 16.428], [6.964, 10.299, 11.569], [1.912, 10.171, 6.696], [0.801, 6.593, 8.335], [9.848, 1.529, 6.099], [1.347, 8.517, 12.667], [7.06, 6.378, 11.716], [3.828, 8.836, 5.531], [8.836, 1.493, 12.035], [4.62, 3.964, 6.204], [3.45, 4.54, 17.962], [4.019, 4.722, 10.915], [0.028, 7.635, 9.303], [3.237, 8.404, 8.049], [7.85, 3.486, 13.126], [5.824, 5.714, 12.589], [3.37, 6.038, 13.25], [2.831, 1.142, 10.764], [7.57, 10.186, 7.348], [9.698, 3.959, 11.209], [2.565, 8.672, 6.575], [9.664, 9.537, 11.825], [9.697, 3.078, 6.506], [8.449, 3.049, 11.701], [6.831, 7.85, 11.192], [4.305, 5.005, 12.503], [2.15, 1.126, 5.975], [9.974, 0.565, 7.412], [9.91, 5.659, 6.382], [6.497, 2.114, 6.735], [2.884, 4.187, 9.884], [7.138, 0.727, 6.165], [8.521, 0.104, 11.262], [8.919, 4.444, 6.854], [8.658, 4.427, 8.472], [4.135, 9.626, 8.678], [7.331, 4.282, 9.394], [5.369, 9.197, 9.625], [1.326, 2.321, 14.835], [6.092, 4.233, 8.35], [2.606, 2.597, 10.078], [2.488, 2.455, 6.871], [8.942, 10.105, 8.23], [6.124, 3.7, 6.807], [1.508, 7.546, 6.092], [8.492, 1.073, 5.32], [7.258, 5.54, 10.372], [8.755, 0.266, 9.685], [10.005, 6.624, 10.517], [3.309, 4.565, 8.336], [6.03, 0.002, 5.219], [0.724, 1.404, 5.242], [4.559, 3.562, 13.23], [3.603, 2.744, 22.09], [5.353, 3.86, 22.372], [0.106, 5.271, 21.89], [5.346, 5.231, 23.841], [0.516, 6.966, 18.992], [7.06, 9.984, 19.457], [7.133, 5.078, 19.694], [7.106, 1.278, 23.481], [7.103, 0.021, 21.899], [7.138, 3.657, 18.234], [1.852, 10.481, 23.853], [5.379, 3.923, 17.081], [7.1, 7.995, 22.082], [5.363, 9.276, 20.344], [1.764, 9.587, 20.165], [0.121, 9.769, 17.857], [1.922, 8.313, 18.526], [3.857, 0.054, 19.69], [9.035, 2.724, 18.249], [2.21, 2.927, 18.194], [3.591, 5.271, 21.89], [9.9, 0.102, 15.969], [8.856, 3.859, 22.374], [8.849, 5.234, 23.842], [0.361, 1.973, 18.976], [5.7, 5.99, 18.497], [8.858, 10.482, 23.851], [5.353, 10.482, 23.854], [5.35, 9.112, 22.382], [3.757, 5.408, 19.718], [3.6, 0.02, 21.898], [3.19, 9.818, 17.94], [0.105, 2.744, 22.092], [3.596, 6.522, 23.475], [1.853, 3.862, 22.378], [10.344, 0.101, 19.691], [0.104, 0.022, 21.894], [0.099, 7.996, 22.085], [5.357, 2.424, 23.901], [1.845, 7.675, 23.905], [8.879, 3.918, 20.237], [5.409, 5.577, 15.88], [5.513, 0.509, 18.494], [3.604, 1.275, 23.481], [5.307, 4.209, 20.306], [8.616, 6.188, 18.987], [7.872, 6.693, 15.989], [1.856, 2.424, 23.908], [5.351, 7.672, 23.903], [0.457, 5.644, 12.712], [0.271, 1.14, 14.517], [7.098, 6.525, 23.47], [8.349, 10.18, 14.926], [7.096, 5.27, 21.886], [6.185, 7.317, 16.898], [8.851, 9.112, 22.378], [0.105, 1.273, 23.482], [2.414, 9.3, 15.242], [8.895, 9.279, 20.276], [10.443, 5.264, 19.764], [7.107, 2.745, 22.087], [8.846, 7.674, 23.902], [7.1, 8.719, 17.979], [1.862, 4.378, 20.035], [1.849, 9.112, 22.378], [3.598, 7.995, 22.091], [3.102, 1.826, 19.502], [3.327, 7.262, 19.346], [1.85, 5.232, 23.852], [8.854, 2.425, 23.908], [8.468, 1.034, 19.209], [0.099, 6.526, 23.475], [1.615, 7.504, 16.64], [10.3, 5.785, 14.903], [1.463, 0.476, 11.39], [10.341, 4.41, 17.913], [5.107, 8.509, 15.703], [7.492, 1.656, 14.505], [3.702, 8.09, 13.899], [4.137, 2.361, 16.916], [2.76, 1.905, 14.21], [8.89, 1.806, 16.488], [8.192, 6.411, 12.858], [9.851, 6.576, 17.023], [6.654, 3.298, 15.623], [1.439, 8.513, 15.725], [7.098, 5.137, 14.54], [4.481, 0.207, 16.451], [9.917, 7.661, 13.464], [0.082, 8.633, 15.336], [5.276, 1.155, 14.279], [0.395, 4.993, 13.983]]}, "structure_after_r2SCAN": {"cell_angstrom": [10.5, 10.5, 29.0], "elements": "O Si O O O Si Si Si Si O O Si O O O O Si O O O O O O Si O Si O O O O O Si O O O O Si O O Si O O Si O Si Si O O O Si Si Si Si O Si Si O Si O O O Si Si O O O O O O O O O O Hf O O O Hf Hf Hf O O O Hf O O O O Hf Hf Hf Hf O Hf Hf O O O O O Hf Hf O O O Hf Hf Hf O O O O O O O Hf O O O O O O O Hf O O Hf Hf Hf O O Hf O O O O Hf O O O O O O Hf O O O O O Gd Gd O O O O Gd O B Gd Gd Gd O O B", "tags": "10011101111111000001100011010111011110101011100001010001110100000111000122221112212121111111212211222121222122221112111221121212211122112211221211111111111111111111", "positions_angstrom": [[4.603, 9.11, 12.188], [4.524, 10.298, 5.755], [1.972, 4.996, 6.301], [3.239, 0.127, 9.573], [1.479, 4.951, 10.329], [4.046, 2.063, 13.337], [3.104, 3.962, 6.871], [0.154, 5.3, 11.148], [5.821, 9.214, 11.188], [0.959, 8.759, 10.02], [0.764, 3.812, 14.093], [0.813, 9.519, 11.46], [3.866, 1.454, 11.834], [7.403, 3.111, 10.442], [4.598, 0.019, 7.393], [3.506, 0.895, 5.092], [0.924, 6.164, 6.766], [7.426, 4.479, 6.148], [9.435, 8.549, 8.465], [1.192, 2.262, 16.298], [6.934, 10.384, 11.568], [1.912, 10.171, 6.696], [0.801, 6.593, 8.335], [9.848, 1.529, 6.099], [1.294, 8.566, 12.649], [7.01, 6.427, 11.651], [3.828, 8.836, 5.531], [8.848, 1.552, 11.963], [4.62, 3.964, 6.204], [3.221, 4.753, 17.79], [3.986, 4.7, 10.877], [0.031, 7.646, 9.296], [3.237, 8.404, 8.049], [7.827, 3.525, 13.117], [5.771, 5.746, 12.496], [3.3, 6.103, 13.158], [2.767, 1.181, 10.683], [7.57, 10.186, 7.348], [9.695, 4.011, 11.212], [2.565, 8.672, 6.575], [9.627, 9.579, 11.772], [9.697, 3.078, 6.506], [8.448, 3.106, 11.704], [6.798, 7.94, 11.248], [4.247, 5.06, 12.448], [2.15, 1.126, 5.975], [9.974, 0.565, 7.412], [9.91, 5.659, 6.382], [6.497, 2.114, 6.735], [2.836, 4.199, 9.863], [7.138, 0.727, 6.165], [8.492, 0.163, 11.237], [8.919, 4.444, 6.854], [8.658, 4.427, 8.472], [4.135, 9.626, 8.678], [7.32, 4.341, 9.386], [5.387, 9.238, 9.606], [1.17, 2.337, 14.687], [6.092, 4.233, 8.35], [2.5, 2.614, 9.974], [2.488, 2.455, 6.871], [8.942, 10.105, 8.23], [6.124, 3.7, 6.807], [1.508, 7.546, 6.092], [8.492, 1.073, 5.32], [7.209, 5.672, 10.258], [8.713, 0.29, 9.657], [9.98, 6.66, 10.499], [3.309, 4.565, 8.336], [6.03, 0.002, 5.219], [0.724, 1.404, 5.242], [4.469, 3.637, 13.211], [3.398, 3.03, 21.894], [5.148, 4.146, 22.175], [-0.099, 5.556, 21.693], [5.141, 5.517, 23.644], [0.358, 7.176, 18.876], [6.852, 10.24, 19.288], [6.941, 5.318, 19.508], [6.901, 1.563, 23.284], [6.899, 0.306, 21.702], [6.962, 3.897, 18.059], [1.647, 10.767, 23.656], [5.152, 4.092, 16.955], [6.896, 8.28, 21.885], [5.16, 9.555, 20.16], [1.568, 9.836, 20.016], [-0.033, 9.942, 17.732], [1.763, 8.526, 18.439], [3.668, 0.345, 19.532], [8.845, 2.94, 18.1], [1.972, 3.133, 17.968], [3.386, 5.557, 21.693], [9.82, 0.297, 15.877], [8.652, 4.145, 22.178], [8.645, 5.52, 23.645], [0.147, 2.177, 18.82], [5.516, 6.24, 18.348], [8.654, 10.767, 23.654], [5.149, 10.768, 23.658], [5.146, 9.398, 22.185], [3.549, 5.607, 19.548], [3.395, 0.306, 21.701], [3.01, 10.014, 17.843], [-0.099, 3.03, 21.895], [3.392, 6.808, 23.278], [1.649, 4.147, 22.181], [10.147, 0.33, 19.536], [-0.1, 0.308, 21.697], [-0.106, 8.282, 21.888], [5.152, 2.71, 23.704], [1.641, 7.96, 23.708], [8.684, 4.163, 20.05], [5.281, 5.733, 15.764], [5.312, 0.796, 18.334], [3.4, 1.561, 23.284], [5.12, 4.437, 20.103], [8.452, 6.377, 18.769], [7.737, 6.921, 15.816], [1.651, 2.71, 23.712], [5.146, 7.958, 23.706], [0.423, 5.734, 12.702], [0.086, 1.219, 14.275], [6.893, 6.81, 23.274], [8.255, 10.26, 14.92], [6.891, 5.556, 21.689], [6.051, 7.51, 16.748], [8.646, 9.398, 22.181], [-0.1, 1.559, 23.285], [2.292, 9.574, 15.149], [8.677, 9.539, 20.093], [10.278, 5.462, 19.596], [6.902, 3.031, 21.891], [8.642, 7.96, 23.705], [6.875, 8.95, 17.83], [1.667, 4.601, 19.893], [1.644, 9.398, 22.182], [3.394, 8.281, 21.894], [2.866, 2.088, 19.29], [3.155, 7.464, 19.22], [1.645, 5.518, 23.655], [8.65, 2.711, 23.711], [8.267, 1.265, 19.022], [-0.106, 6.812, 23.278], [1.579, 7.731, 16.535], [10.184, 5.867, 14.862], [1.414, 0.513, 11.324], [10.251, 4.572, 17.757], [4.937, 8.654, 15.576], [7.338, 1.716, 14.461], [3.552, 8.192, 13.813], [3.842, 2.598, 16.717], [2.619, 1.961, 14.075], [8.771, 1.999, 16.342], [8.162, 6.387, 12.76], [9.721, 6.852, 16.9], [6.41, 3.373, 15.548], [1.352, 8.747, 15.642], [7.019, 5.219, 14.499], [4.239, 0.387, 16.286], [9.781, 7.762, 13.435], [-0.011, 8.806, 15.262], [5.131, 1.208, 14.171], [0.31, 5.075, 13.96]]}, "run_times": ["melt and quench of 2 cells with the learned potential PET-MAD, 64 runs (164 atoms): 2,567 to 9,556 s each on 4 vCPUs (AMD EPYC, Intel Xeon).", "r²SCAN relaxation in VASP, 128 runs (164 atoms): 756 to 5,720 s each on 16 vCPUs (AMD EPYC, Intel Xeon).", "HSE06 single point in VASP, 4 runs (164 atoms): 1,456 to 2,248 s each on 16 vCPUs (AMD EPYC, Intel Xeon)."]}